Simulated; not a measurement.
{"formula": "V2Ni", "space_group": "P4_2/mnm", "property": "orbital make-up of the electronic states", "method": {"name": "r²SCAN, with Löwdin's projections of the states", "program": "our DFT code", "known_error": "In our tests on 61 crystals, our DFT code and VASP agreed within 0.05 eV on a centre and 1 point on a share nine times in ten, but another choice of orbitals often changes a share by 10 to 60% of itself, and typically moves a centre by 0.1 eV, or by 0.3 for an early metal's d and 0.7 for a metal's p."}, "notes": ["Our DFT code projects the states on free atoms' orbitals, made orthogonal by Löwdin's method, and our own script averages over energy, so counts and shares are approximate.", "A shell's centre is the mean energy of the middle 80% of its filled states, over all its element's atoms, and its marks are the means around their 10% and 90% points. Its count includes its share of the bonds, so a formally empty shell has one too.", "Energies are from the Fermi level, and states are counted down to −12 eV, or −17 for V 3d. A shell may have gaps between its marks, so its centre is a mean and needn't be a level. Weight in a distant band can pull a mark far out, and the centre too.", "Densities of states are of both spins, and are converged to about 5%, except beside narrow peaks and in dips. Those at the Fermi level are averaged over about 0.1 eV, so beside a steep edge they take in its tail.", "The rest of the states lies in shells that aren't named, such as most elements' outer s, or in no orbital, as between the atoms. Most metals' empty p shells aren't projected on, so their neighbours' counts and shares take in part of that weight."], "caution": "The crystal's structure or ground state is in some doubt; see the notes after the results.", "values": {"filled_shells": {"V 3d": {"electrons_per_atom": 4.0, "centre_eV": -1.81, "lower_mark_eV": -3.9, "upper_mark_eV": -0.4}, "Ni 3d": {"electrons_per_atom": 8.7, "centre_eV": -2.72, "lower_mark_eV": -4.0, "upper_mark_eV": -1.1}}, "states_at_the_fermi_level_per_eV_per_atom": 1.03, "mean_states_per_eV_per_atom_in_ranges_from_the_fermi_level": {"−1.5 to 0 eV": 1.24, "−0.3 to 0 eV": 1.04, "0 to 0.3 eV": 1.11, "0 to 1.5 eV": 1.08}, "shares_at_the_fermi_level_percent": {"V 3d": 72, "Ni 3d": 21, "the rest": 8}, "states_at_the_fermi_level_per_eV_per_atom_of_its_element": {"V 3d": 1.11, "Ni 3d": 0.65}}, "structure": {"cell": {"a": 8.917, "c": 4.597}, "sites": [["V", "4f", 0.3921, 0.3921, 0], ["V", "8i", 0.1242, 0.4633, 0], ["V", "8j", 0.1787, 0.1787, 0.2545], ["Ni", "2a", 0, 0, 0], ["Ni", "8i", 0.068, 0.7408, 0]], "relaxed_in": "r²SCAN", "starting_structure": "a calculated one from the Open Quantum Materials Database"}, "ground_state": {"method": "r²SCAN", "program": "our DFT code", "energy_above_hull_meV_per_atom": 2, "magnetic_order": "ferrimagnetic", "kind_of_order_is_decided_in_this_method": false}, "notes_on_the_results": {"notes": ["Within 1.5 eV of the Fermi level the density of states, per eV and atom and averaged over about 0.1 eV, is highest (1.55) at −1.25 eV. Within 1.5 eV of the Fermi level it is lowest (0.92) at +1.15 eV.", "The remaining notes are on the crystal's structure and ground state.", "The magnetic order is undecided, since the lowest states are too close to rank with confidence. DFT often gives a metal weak moments that the real one lacks, so this one's may not be real."]}, "run_times": {"this_property": ["Our DFT code, r²SCAN single point with density of states (30 atoms, 128 k-points, 896-point k-mesh for the density of states, spin-polarised): 6.9 min on 16 vCPUs (Intel Xeon)."]}}